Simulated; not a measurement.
{"formula": "Cd3AsI2Br", "space_group": "Pm", "property": "relaxed structure and formation energy", "method": {"name": "r²SCAN+rVV10", "program": "dft"}, "notes": ["A learned potential took the relaxation's first steps, and DFT finished it. No distortion of lower symmetry was looked for, except any that an order of spins or orbitals brings, so the crystal may be unstable against one.", "The values with spin–orbit coupling rest on a further run, with no atom moved. All the others leave it out.", "The hull is built from a list of measured and predicted phases of these elements, in the same method. Most of those were relaxed by a learned potential and then loosely by DFT, which in a few left the potential's cell as it was.", "A label such as Cd1 counts that element's sites, in the structure's order.", "Our list of phases has no other structure of this formula, so none was compared.", "The gap in r²SCAN+rVV10 is typically 20 to 30% too narrow, by our tests."], "values": {"formation_energy_eV_per_atom": -0.556, "energy_above_hull_meV_per_atom": 33, "cohesive_energy_eV_per_atom": 2.19, "band_gap_eV": 1.42, "gap_is_direct": true, "least_direct_gap_eV": 1.42, "density_g_per_cm3": 4.95, "volume_Å3_per_atom": 35.77, "magnetic_order": "none", "formation_energy_with_spin_orbit_eV_per_atom": -0.548, "band_gap_with_spin_orbit_eV": 1.37, "least_direct_gap_with_spin_orbit_eV": 1.37, "dimensions_of_bonding": 3, "is_polar": true, "nearest_neighbours_Å": {"Cd–As": 2.54, "Cd–Br": 2.64, "Cd–I": 2.93}, "neighbours": {"Cd1 and Cd2": "1 As at 2.54 to 2.55 Å, 1 Br at 2.64 Å and 2 I at 2.93 to 2.95 Å [CdAsBrI₂ tetrahedron, angles 100 to 126°]", "Cd3": "2 As at 2.55 Å (125° apart) and 2 I at 2.95 and 2.97 Å [CdAs₂I₂ tetrahedron, angles 104 to 125°]", "As": "4 Cd (1 at 2.54 and 3 at 2.55 Å)", "I1 and I2": "3 Cd at 2.93 to 2.97 Å", "Br": "2 Cd at 2.64 Å (103° apart)"}, "lowest_mixture_of_other_formulas": [{"formula": "Cd4As2I3", "space_group": "Pa-3", "share_of_atoms": 0.643, "formation_energy_eV_per_atom": -0.448, "structure_is_from": "the Materials Project"}, {"formula": "CdBr2", "space_group": "P6_3mc", "share_of_atoms": 0.214, "formation_energy_eV_per_atom": -1.048, "structure_is_from": "the Materials Project"}, {"formula": "CdI2", "space_group": "P6_3mc", "share_of_atoms": 0.107, "formation_energy_eV_per_atom": -0.71, "structure_is_from": "the Materials Project"}, {"formula": "Cd", "share_of_atoms": 0.036}], "energy_above_that_mixture_meV_per_atom": 33}, "structure": {"cell": {"a": 7.238, "b": 4.532, "c": 7.634, "beta": 90.97}, "sites": [["Cd", "1a", 0, 0, 0], ["Cd", "1a", 0.4865, 0, 0.7532], ["Cd", "1b", 0.0473, 0.5, 0.569], ["As", "1a", 0.1384, 0, 0.6967], ["I", "1b", 0.153, 0.5, 0.1981], ["I", "1b", 0.6372, 0.5, 0.5529], ["Br", "1a", 0.6441, 0, 0.0682]], "relaxed_in": "r²SCAN+rVV10", "before_relaxation": {"source": "a calculated one, made by putting other elements into a structure from the Materials Project or the Crystallography Open Database and relaxing it with the learned potential PET-OMat", "space_group": "Pm", "cell": {"a": 7.499, "b": 4.637, "c": 7.924, "beta": 90.79}, "sites": [["Cd", "1a", 0, 0, 0], ["Cd", "1a", 0.4794, 0, 0.7448], ["Cd", "1b", 0.0382, 0.5, 0.5816], ["As", "1a", 0.1353, 0, 0.7014], ["I", "1b", 0.1215, 0.5, 0.2082], ["I", "1b", 0.6357, 0.5, 0.5573], ["Br", "1a", 0.6452, 0, 0.0459]]}}, "notes_on_the_results": {"notes": ["Through their 1 As, 2 I and 1 Br, Cd1 and Cd2 each share corners with 8 Cd (Cd–As/Br/I–Cd 100 to 113°). Through its 2 As and 2 I, Cd3 shares corners with 10 Cd (Cd–As/I–Cd 104 to 125°).", "The formation energy is relative to hcp Cd, grey As, solid I₂ and solid Br₂.", "No moments survive from a start with parallel spins.", "The band gap is direct, at Γ."], "on_the_method": {"known_error": "On compounds with a large volume per atom in our tests, it missed measured formation enthalpies by 0.06 eV per atom and volumes by 1.7% on average. Its competing phases and elements may have used any of our builds. Put on one zero, their energies agreed within 0.13 meV per atom in nine of ten, but about one magnetic run in fifty ended in another state."}}, "run_times": {"relaxation_and_ground_state": ["The learned potential PET-MAD, first guess at the structure, which DFT may not use (7 atoms): 14 s on 4 vCPUs (AMD EPYC).", "r²SCAN+rVV10 single point, 2 runs (7 atoms): 10 s (24 k-points) and 27 s (48 k-points, spin-polarised) on 4 vCPUs (Intel Xeon).", "r²SCAN+rVV10 relaxation (7 atoms, 48 k-points, 9 steps): 44 s on 4 vCPUs (Intel Xeon).", "r²SCAN+rVV10 relaxation (7 atoms, 144 k-points, 2 steps): 11 s on 16 vCPUs (AMD EPYC).", "r²SCAN+rVV10 single point with band energies (7 atoms, 48 k-points, bands at 94 k-points): 9 s on 16 vCPUs (AMD EPYC).", "r²SCAN+rVV10 single point with band energies (7 atoms, 48 k-points, bands at 18 k-points): 17 s on 4 vCPUs (Intel Xeon).", "r²SCAN+rVV10+SOC single point with band energies (7 atoms, 24 k-points, bands at 11 k-points): 21 s on 16 vCPUs (Intel Xeon).", "Together these used 18 vCPU-minutes."]}}